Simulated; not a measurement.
{"material": "ZrO2, as a (111) film at 0% biaxial strain", "series": ["Fluorite oxides, in a cell of 32 formula units, as a (111) film at 0% strain: the host changes", "ZrO2, in a cell of 32 formula units, as a film at 0% strain: the film's plane changes", "ZrO2, in a cell of 32 formula units, as a (111) film: the strain changes"], "method": "Plane-wave PAW DFT in our DFT code, with static nuclei, in a neutral periodic cell of 32 formula units, Zr32O64. Structures were searched with the learned potential PET-MAD, which also proposed the steps, and relaxed on r²SCAN+rVV10's forces at the k-point (¼, ¼, ¼). Values in r²SCAN, PBEsol and LDA are each relaxed again in that functional, on its own lattice, and HSE06's are single points on the r²SCAN+rVV10 structures. Energies, gaps and charges are taken on four k-points that include Γ, after a search for lower electronic states, which also tries spin in the main method, and in the others if the gap is narrow. A gap is between the last filled and the first empty level there, a defect's included. The smooth cutoff is centred at 570 eV, or 510 eV in HSE06. The film is a bulk cell with no surfaces, whose plane is held at this strain from the same composition's stress-free polar phase (positive is tensile). It can stretch and shear out of that plane. The polar phase's long axis is a, its polar and spacer layers alternate along b, and its polar axis is c. Space groups are those of the pure oxides. Each phase was tested for a plateau by relaxing its atoms further, towards 0.001 eV/Å, and then its cell if they moved, and any fall of over 0.5 meV per formula unit was kept. Coordinations are Hoppe's effective ones, with their weighted bond lengths. Each rival phase is clamped to the same plane, in the lowest of the orientations that fit it best. The polar phase has the film's named orientation, and is listed again in its own lowest one, which is the fair match for its rivals. Lattices are in the first one's axes. The other methods keep the main one's orientations, which needn't be their lowest, as the functionals differ in how far they favour a denser one. A phase that wasn't found may last in an orientation that fits less well. Two cells' levels are lined up by the mean electrostatic potential at their O atoms. There is no vibrational, surface or interface energy.", "known_errors": ["The checks against measurements give mean differences, for r²SCAN+rVV10 unless another method is named. Our marks were set beforehand. A value's is in brackets, and changes between compositions or stresses have to be within 50% of their size, with 80% going the right way.", "The polar phase's lattice constants, against measured ones of HfO2 with Ce, Y or Zr and of ZrO2: 0.6% off on 16 values (mark 1%). This met our marks.", "The HSE06 gap, against a film of Hf0.5Zr0.5O2: 6% too high on 1 value (mark 10%). This met our marks.", "The tetragonal phase's energy over the monoclinic's at 0 K, against the heats of that change in hot HfO2 and ZrO2: 28% too high on 2 values (mark 30%); the change is 98% off. This missed our marks.", "Whether the dopants with which one lab found a high remanent polarisation (Y, La, Sr, Ba, Nd, Sm and Er) favour polar over monoclinic HfO2, at 6.25%, more than those with a low one (Al, Ga, In, Mg, Co and Ni): 42 of 42 pairs go the right way. This met our marks. The order within either group wasn't tested.", "Which way HfO2's phases move with more Y, Sr, Ba, Mg or Ce, against experiment: 5 of 6 go the right way. This met our marks. The wrong one is Mg's.", "Other dopants weren't checked, nor the effects of vacancies or strain.", "VASP's r²SCAN+rVV10 differs by 6% on 23 energies (of 36 meV per formula unit on average).", "In undoped crystals, on 33 energies (of 47 meV per formula unit on average), the differences from the RPA are 6% for r²SCAN+rVV10, 33% for r²SCAN, 13% for PBEsol, 35% for LDA and 50% for HSE06.", "A doped cell's stress-free phases are searched twice, the second time harder. So a lower form may remain.", "Another quasi-random arrangement of the dopants changed 84 energies between phases by 24% on average, and 28 meV per formula unit at most."], "doubts": ["Some of these results are doubtful; see the notes after them."], "energy_over_the_polar_phase_meV_per_formula_unit": {"monoclinic (P2₁/c)": {"r²SCAN+rVV10": 45.9, "r²SCAN": 27.6, "PBEsol": 36.7, "LDA": 58.0, "HSE06": 16.1, "methods_agree_on_the_sign": "yes"}, "antipolar orthorhombic (Pbca)": {"r²SCAN+rVV10": -13.2, "r²SCAN": -9.2, "PBEsol": -10.6, "LDA": -12.7, "HSE06": -6.4, "methods_agree_on_the_sign": "yes"}, "tetragonal (P4₂/nmc)": {"r²SCAN+rVV10": 27.8, "r²SCAN": 31.0, "PBEsol": 27.1, "LDA": 12.6, "HSE06": 32.5, "methods_agree_on_the_sign": "yes"}, "best-oriented polar": {"r²SCAN+rVV10": 0.0, "r²SCAN": 0.0, "PBEsol": 0.0, "LDA": 0.0, "HSE06": 0.0, "methods_agree_on_the_sign": "too close to tell"}}, "lowest_of_these": {"r²SCAN+rVV10": "antipolar", "r²SCAN": "antipolar", "PBEsol": "antipolar", "LDA": "antipolar", "HSE06": "antipolar"}, "changes": {"from": "ZrO2, stress-free", "the monoclinic (P2₁/c) phase's energy over that of the polar phase in the film's named orientation, in meV per formula unit": {"r²SCAN+rVV10": 80.1, "r²SCAN": 78.0, "PBEsol": 89.4, "LDA": 97.5, "HSE06": 78.8, "methods_agree_on_the_sign": "yes"}, "the antipolar orthorhombic (Pbca) phase's energy over that of the polar phase in the film's named orientation, in meV per formula unit": {"r²SCAN+rVV10": 0.6, "r²SCAN": 0.8, "PBEsol": 0.6, "LDA": 0.5, "HSE06": 1.0, "methods_agree_on_the_sign": "too close to tell"}, "the tetragonal (P4₂/nmc) phase's energy over that of the polar phase in the film's named orientation, in meV per formula unit": {"r²SCAN+rVV10": 1.0, "r²SCAN": 0.6, "PBEsol": 1.1, "LDA": 2.5, "HSE06": 0.8, "methods_agree_on_the_sign": "too close to tell"}, "the polar phase's gap, in eV": {"r²SCAN+rVV10": 0.0, "r²SCAN": 0.0, "PBEsol": 0.0, "LDA": 0.0, "HSE06": 0.0, "methods_agree_on_the_sign": "too close to tell"}, "the polar phase's last filled and first empty levels, in eV": {"HSE06": [0.0, 0.0]}}, "phases": {"polar orthorhombic (Pca2₁)": {"search": "PET-MAD relaxed 1 start, of which 1 kept this phase, and r²SCAN+rVV10 refined 1.", "r²SCAN+rVV10": {"a_b_c_A": [5.271, 5.061, 5.083], "volume_per_cation_site_A3": 33.89, "by_element": {"Zr": {"coordination": 6.8, "bond_A": 2.147, "bader_charge_e": 2.69}, "O": {"coordination": 3.4, "bond_A": 2.145, "bader_charge_e": -1.35}}, "mean_anion_shifts_from_fluorite_A": {"tetragonal_along_a": 0.358, "polar_along_c": 0.288, "antipolar_along_c": 0.281}, "mean_stress_in_the_plane_GPa": -0.1}, "r²SCAN": {"a_b_c_A": [5.286, 5.072, 5.097]}, "PBEsol": {"a_b_c_A": [5.257, 5.05, 5.07]}, "LDA": {"a_b_c_A": [5.214, 5.016, 5.03]}, "gap_eV": {"r²SCAN+rVV10": 4.4, "r²SCAN": 4.4, "PBEsol": 3.87, "LDA": 3.9, "HSE06": 5.52}}, "monoclinic (P2₁/c)": {"search": "PET-MAD relaxed 2 starts, of which 2 kept this phase, and r²SCAN+rVV10 refined 2.", "r²SCAN+rVV10": {"a_b_c_A": [5.093, 5.193, 5.408], "angles_deg": [85.1, 88.4, 90.5], "volume_per_cation_site_A3": 35.61, "by_element": {"Zr": {"coordination": 6.2, "bond_A": 2.131, "bader_charge_e": 2.69}, "O": {"coordination": 3.2, "bond_A": 2.135, "bader_charge_e": -1.35}}, "mean_stress_in_the_plane_GPa": 3.1}, "r²SCAN": {"a_b_c_A": [5.105, 5.205, 5.43], "angles_deg": [85.1, 88.3, 90.6]}, "PBEsol": {"a_b_c_A": [5.086, 5.184, 5.399], "angles_deg": [85.1, 88.3, 90.4]}, "LDA": {"a_b_c_A": [5.045, 5.148, 5.338], "angles_deg": [85.3, 88.5, 90.4]}, "gap_eV": {"r²SCAN+rVV10": 4.77, "r²SCAN": 4.75, "PBEsol": 4.19, "LDA": 4.21, "HSE06": 5.91}, "last_filled_and_first_empty_levels'_shifts_from_the_polar_phase_eV": {"HSE06": [-0.24, 0.15]}}, "antipolar orthorhombic (Pbca)": {"search": "PET-MAD relaxed 4 starts, of which 4 kept this phase, and r²SCAN+rVV10 refined 2.", "r²SCAN+rVV10": {"a_b_c_A": [5.265, 5.043, 5.084], "angles_deg": [90.2, 90.1, 90.3], "volume_per_cation_site_A3": 33.74, "by_element": {"Zr": {"coordination": 6.8, "bond_A": 2.152, "bader_charge_e": 2.69}, "O": {"coordination": 3.5, "bond_A": 2.149, "bader_charge_e": -1.35}}, "mean_stress_in_the_plane_GPa": 1.0}, "r²SCAN": {"a_b_c_A": [5.276, 5.055, 5.099], "angles_deg": [90.2, 90.1, 90.3]}, "PBEsol": {"a_b_c_A": [5.252, 5.032, 5.072], "angles_deg": [90.2, 90.0, 90.3]}, "LDA": {"a_b_c_A": [5.212, 4.997, 5.031], "angles_deg": [90.2, 90.0, 90.2]}, "gap_eV": {"r²SCAN+rVV10": 4.35, "r²SCAN": 4.33, "PBEsol": 3.8, "LDA": 3.83, "HSE06": 5.47}, "last_filled_and_first_empty_levels'_shifts_from_the_polar_phase_eV": {"HSE06": [-0.12, -0.17]}}, "tetragonal (P4₂/nmc)": {"search": "PET-MAD relaxed 3 starts, of which 3 kept this phase, and r²SCAN+rVV10 refined 3.", "r²SCAN+rVV10": {"a_b_c_A": [5.214, 5.08, 5.082], "angles_deg": [89.8, 90.7, 90.4], "volume_per_cation_site_A3": 33.65, "by_element": {"Zr": {"coordination": 6.6, "bond_A": 2.154, "bader_charge_e": 2.7}, "O": {"coordination": 3.3, "bond_A": 2.154, "bader_charge_e": -1.35}}, "mean_stress_in_the_plane_GPa": 0.3}, "r²SCAN": {"a_b_c_A": [5.235, 5.091, 5.093], "angles_deg": [89.8, 90.6, 90.4]}, "PBEsol": {"a_b_c_A": [5.192, 5.068, 5.07], "angles_deg": [89.8, 90.7, 90.5]}, "LDA": {"a_b_c_A": [5.132, 5.032, 5.034], "angles_deg": [89.8, 90.9, 90.8]}, "gap_eV": {"r²SCAN+rVV10": 4.62, "r²SCAN": 4.61, "PBEsol": 4.03, "LDA": 4.0, "HSE06": 5.71}, "last_filled_and_first_empty_levels'_shifts_from_the_polar_phase_eV": {"HSE06": [-0.21, -0.01]}}, "best-oriented polar": {"search": "PET-MAD relaxed 5 starts, of which 5 kept this phase, and r²SCAN+rVV10 refined 2.", "r²SCAN+rVV10": {"a_b_c_A": [5.271, 5.061, 5.083], "volume_per_cation_site_A3": 33.89, "by_element": {"Zr": {"coordination": 6.8, "bond_A": 2.147, "bader_charge_e": 2.69}, "O": {"coordination": 3.4, "bond_A": 2.145, "bader_charge_e": -1.35}}, "mean_stress_in_the_plane_GPa": -0.1}, "r²SCAN": {"a_b_c_A": [5.286, 5.072, 5.097]}, "PBEsol": {"a_b_c_A": [5.257, 5.05, 5.07]}, "LDA": {"a_b_c_A": [5.214, 5.016, 5.03]}, "gap_eV": {"r²SCAN+rVV10": 4.4, "r²SCAN": 4.4, "PBEsol": 3.87, "LDA": 3.9, "HSE06": 5.52}, "last_filled_and_first_empty_levels'_shifts_from_the_polar_phase_eV": {"HSE06": [0.0, 0.0]}}, "non-polar orthorhombic (Pbcn)": {"not_found": "It wasn't found without stress, so it wasn't tried as a film."}}, "r²SCAN+rVV10_structure_of_the_polar_phase": {"cell_A": [[10.542, 0.0, 0.0], [0.001, 10.122, 0.0], [0.001, 0.0, 10.165]], "fractional_positions": {"Zr": "0.0153 0.0085 0.0000; 0.0153 0.0085 0.5000; 0.9847 0.2415 0.2500; 0.9847 0.2415 0.7500; 0.0153 0.5085 0.0000; 0.0153 0.5085 0.5000; 0.9847 0.7415 0.2500; 0.9847 0.7415 0.7500; 0.2346 0.0085 0.2500; 0.2346 0.0085 0.7500; 0.2654 0.2415 0.0000; 0.2654 0.2415 0.5000; 0.2346 0.5085 0.2500; 0.2346 0.5085 0.7500; 0.2654 0.7415 0.0000; 0.2654 0.7415 0.5000; 0.5153 0.0085 0.0000; 0.5153 0.0085 0.5000; 0.4847 0.2415 0.2500; 0.4847 0.2415 0.7500; 0.5153 0.5085 0.0000; 0.5153 0.5085 0.5000; 0.4847 0.7415 0.2500; 0.4847 0.7415 0.7500; 0.7346 0.0085 0.2500; 0.7346 0.0085 0.7500; 0.7654 0.2415 0.0000; 0.7654 0.2415 0.5000; 0.7346 0.5085 0.2500; 0.7346 0.5085 0.7500; 0.7654 0.7415 0.0000; 0.7654 0.7415 0.5000", "O": "0.1341 0.1440 0.1257; 0.1159 0.1441 0.3757; 0.1341 0.1440 0.6257; 0.1159 0.1441 0.8757; 0.0662 0.4101 0.1810; 0.1837 0.4101 0.4311; 0.0662 0.4101 0.6810; 0.1837 0.4101 0.9311; 0.1341 0.6440 0.1257; 0.1159 0.6441 0.3757; 0.1341 0.6440 0.6257; 0.1159 0.6441 0.8757; 0.0662 0.9101 0.1810; 0.1837 0.9101 0.4311; 0.0662 0.9101 0.6810; 0.1837 0.9101 0.9311; 0.3840 0.1060 0.1257; 0.3659 0.1060 0.3757; 0.3840 0.1060 0.6257; 0.3659 0.1060 0.8757; 0.3162 0.3399 0.1811; 0.4338 0.3399 0.4310; 0.3162 0.3399 0.6811; 0.4338 0.3399 0.9310; 0.3840 0.6060 0.1257; 0.3659 0.6060 0.3757; 0.3840 0.6060 0.6256; 0.3659 0.6060 0.8757; 0.3162 0.8399 0.1811; 0.4338 0.8399 0.4310; 0.3162 0.8399 0.6811; 0.4338 0.8399 0.9310; 0.6341 0.1440 0.1257; 0.6159 0.1441 0.3757; 0.6341 0.1440 0.6257; 0.6159 0.1441 0.8757; 0.5662 0.4101 0.1810; 0.6837 0.4101 0.4311; 0.5662 0.4101 0.6810; 0.6837 0.4101 0.9311; 0.6341 0.6440 0.1257; 0.6159 0.6441 0.3757; 0.6341 0.6440 0.6257; 0.6159 0.6441 0.8757; 0.5662 0.9101 0.1810; 0.6837 0.9101 0.4311; 0.5662 0.9101 0.6810; 0.6837 0.9101 0.9311; 0.8840 0.1060 0.1257; 0.8659 0.1060 0.3757; 0.8840 0.1060 0.6257; 0.8659 0.1060 0.8757; 0.8162 0.3399 0.1811; 0.9338 0.3398 0.4310; 0.8162 0.3399 0.6811; 0.9338 0.3399 0.9310; 0.8840 0.6060 0.1257; 0.8659 0.6060 0.3757; 0.8840 0.6060 0.6257; 0.8659 0.6060 0.8757; 0.8162 0.8399 0.1811; 0.9338 0.8399 0.4310; 0.8162 0.8399 0.6811; 0.9338 0.8399 0.9310"}}, "notes_on_the_results": {"doubts": ["The cell that is listed as the monoclinic phase is strongly distorted, and lies 37% of the way to the tetragonal phase."]}, "run_times": ["one phase's search with PET-MAD, and its r²SCAN+rVV10 relaxations in our DFT code, 5 runs (96 atoms): 53 to 155 s each on 4 vCPUs (AMD EPYC).", "tighter r²SCAN+rVV10 relaxations of the phases in our DFT code, 6 runs (96 atoms): 43 to 201 s each on 8 vCPUs (AMD EPYC, Intel Xeon).", "one phase's r²SCAN+rVV10 relaxations in our DFT code as a clamped film, with starts and steps from PET-MAD, 5 runs (96 atoms): 69 to 286 s each on 4 vCPUs (AMD EPYC).", "r²SCAN+rVV10 single points in our DFT code, with a search for lower electronic states and Bader charges (96 atoms): 478 s on 16 vCPUs (AMD EPYC).", "the phases, bands and saddle relaxed again in r²SCAN, in our DFT code, with steps from PET-MAD (96 atoms): 1,188 s on 8 vCPUs (AMD EPYC).", "tighter r²SCAN relaxations of the phases in our DFT code (96 atoms): 196 s on 8 vCPUs (AMD EPYC).", "r²SCAN single points in our DFT code, with a search for lower electronic states (96 atoms): 223 s on 16 vCPUs (AMD EPYC).", "the phases, bands and saddle relaxed again in PBEsol, in our DFT code, with steps from PET-MAD (96 atoms): 767 s on 8 vCPUs (AMD EPYC).", "tighter PBEsol relaxations of the phases in our DFT code (96 atoms): 138 s on 8 vCPUs (AMD EPYC).", "PBEsol single points in our DFT code, with a search for lower electronic states (96 atoms): 60 s on 16 vCPUs (AMD EPYC).", "the phases, bands and saddle relaxed again in LDA, in our DFT code, with steps from PET-MAD (96 atoms): 851 s on 8 vCPUs (AMD EPYC).", "tighter LDA relaxations of the phases in our DFT code (96 atoms): 290 s on 8 vCPUs (Intel Xeon).", "LDA single points in our DFT code, with a search for lower electronic states (96 atoms): 82 s on 16 vCPUs (AMD EPYC).", "HSE06 single points in our DFT code, with a search for lower electronic states (96 atoms): 68 s on one H200."]}